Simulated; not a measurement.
{"formula": "HfNb3Fe8", "space_group": "P3m1", "property": "orbital make-up of the electronic states", "method": {"name": "r²SCAN, with Löwdin's projections of the states", "program": "our DFT code", "known_error": "In our tests on 61 crystals, our DFT code and VASP agreed within 0.05 eV on a centre and 1 point on a share nine times in ten, but another choice of orbitals often changes a share by 10 to 60% of itself, and typically moves a centre by 0.1 eV, or by 0.3 for an early metal's d and 0.7 for a metal's p."}, "notes": ["Our DFT code projects the states on free atoms' orbitals, made orthogonal by Löwdin's method, and our own script averages over energy, so counts and shares are approximate.", "A shell's centre is the mean energy of the middle 80% of its filled states, over all its element's atoms, and its marks are the means around their 10% and 90% points. Its count includes its share of the bonds, so a formally empty shell has one too.", "Energies are from the Fermi level, and states are counted down to −12 eV, or −17 for Hf 5d and Nb 4d. A shell may have gaps between its marks, so its centre is a mean and needn't be a level. Weight in a distant band can pull a mark far out, and the centre too.", "Densities of states are of both spins, and are converged to about 5%, except beside narrow peaks and in dips. Those at the Fermi level are averaged over about 0.1 eV, so beside a steep edge they take in its tail.", "The rest of the states lies in shells that aren't named, such as most elements' outer s, or in no orbital, as between the atoms. Most metals' empty p shells aren't projected on, so their neighbours' counts and shares take in part of that weight.", "These states are calculated without spin–orbit coupling, which would split Hf 5d.", "The remaining notes are on the crystal's structure and ground state.", "r²SCAN puts the magnetic metals Cr, Fe and Co too low in energy beside many of their compounds, so one that has been made can seem unstable, most of all where that element is among its competing phases.", "A non-collinear magnetic order, of which none was calculated, may be lower.", "r²SCAN can give a metal moments that are too large, or that the real one lacks, and can choose the wrong order."], "structure": {"cell": {"a": 4.908, "c": 8.009}, "sites": [["Hf", "1a", 0, 0, 0], ["Nb", "1a", 0, 0, 0.3858], ["Nb", "1b", "1/3", "2/3", 0.4958], ["Nb", "1b", "1/3", "2/3", 0.8747], ["Fe", "1c", "2/3", "1/3", 0.4376], ["Fe", "1c", "2/3", "1/3", 0.9385], ["Fe", "3d", 0.4982, 0.5018, 0.1888], ["Fe", "3d", 0.8351, 0.1649, 0.6877]], "relaxed_in": "r²SCAN", "starting_structure": "a calculated one from the Alexandria database"}, "values": {"filled_shells": {"Hf 5d": {"electrons_per_atom": 3.2, "centre_eV": -2.55, "lower_mark_eV": -4.8, "upper_mark_eV": -0.8}, "Nb 4d": {"electrons_per_atom": 4.3, "centre_eV": -2.34, "lower_mark_eV": -4.6, "upper_mark_eV": -0.4}, "Fe 3d": {"electrons_per_atom": 6.7, "centre_eV": -2.67, "lower_mark_eV": -4.5, "upper_mark_eV": -1.0}}, "states_at_the_fermi_level_per_eV_per_atom": 0.8, "mean_states_per_eV_per_atom_in_ranges_from_the_fermi_level": {"−1.5 to 0 eV": 1.09, "−0.3 to 0 eV": 0.74, "0 to 0.3 eV": 0.88, "0 to 1.5 eV": 1.0}, "shares_at_the_fermi_level_percent": {"Nb 4d": 43, "Fe 3d": 41, "Hf 5d": 5, "the rest": 11}, "states_at_the_fermi_level_per_eV_per_atom_of_its_element": {"Hf 5d": 0.49, "Nb 4d": 1.38, "Fe 3d": 0.5}}, "ground_state": {"method": "r²SCAN", "program": "our DFT code", "energy_above_hull_meV_per_atom": 9, "magnetic_order": "ferrimagnetic"}, "notes_on_the_results": {"notes": ["Within 1.5 eV of the Fermi level the density of states, per eV and atom and averaged over about 0.1 eV, is highest (1.94) at −1.45 eV. Within 1.5 eV of the Fermi level it is lowest (0.52) at −0.55 eV."]}, "run_times": {"this_property": ["Our DFT code, r²SCAN single point with density of states (12 atoms, 320 k-points, 2,048-point k-mesh for the density of states, spin-polarised): 1.8 min on 16 vCPUs (AMD EPYC)."]}}